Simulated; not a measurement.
{"formula": "TiTa2AlC2", "space_group": "P6_3/mmc", "property": "electric field gradients and quadrupole couplings", "method": {"name": "r²SCAN", "program": "dft", "known_error": "In our tests on 74 crystals, 83 quadrupole couplings of various elements lay typically 10% from the measured ones, and within 25% four times in five, though small ones can be far off."}, "notes": ["The gradients are for atoms at rest. Vzz is the tensor's principal value of largest size. A coupling is the size of eQVzz/h, for the isotope's tabulated quadrupole moment Q (Stone, IAEA, INDC(NDS)-0833, 2021).", "Spin–orbit coupling is left out, which can move the gradients at and beside Ta. In our tests it moved some heavy elements' by next to nothing, and Bi's in Bi₂Se₃ by over half."], "caution": "Some of these results are doubtful; see the notes after them.", "values": {"sites": {"Ti": {"Vzz_1e21_V_per_m2": 0.29, "asymmetry": 0.0, "isotope": "49Ti", "quadrupole_coupling_size_MHz": 1.76, "highest_NQR_line_MHz": 0.377}, "Ta": {"Vzz_1e21_V_per_m2": 14.3, "asymmetry": 0.0, "isotope": "181Ta", "quadrupole_coupling_size_MHz": 1094, "highest_NQR_line_MHz": 234}, "Al": {"Vzz_1e21_V_per_m2": -3.86, "asymmetry": 0.0, "Vzz_axis": "along c", "isotope": "27Al", "quadrupole_coupling_size_MHz": 13.7, "highest_NQR_line_MHz": 4.1}, "C": {"Vzz_1e21_V_per_m2": 0.36, "asymmetry": 0.0}}}, "structure": {"cell": {"a": 3.082, "c": 18.835}, "sites": [["Ti", "2a", 0, 0, 0], ["Ta", "4f", "1/3", "2/3", 0.1317], ["Al", "2b", 0, 0, 0.25], ["C", "4f", "1/3", "2/3", 0.5677]], "relaxed_in": "r²SCAN", "starting_structure": "a calculated one from the Open Quantum Materials Database"}, "ground_state": {"method": "r²SCAN", "program": "dft", "energy_above_hull_meV_per_atom": 0, "magnetic_order": "none"}, "notes_on_the_results": {"notes": ["By Löwdin's projections, Al's p orbital along the axis of Vzz holds 0.97 electrons, and the two across it 0.68 each on average. These counts move charge from anions to cations, so they compare only between sites with like neighbours, and to about 0.03 electron. In our tests such counts followed large changes of a gradient, but not always those of about 10%.", "At Ti, Ta and C, a coarser mesh of k-points may change the gradient by up to a quarter, or by 0.04 × 10²¹ V/m² where it is small."]}, "run_times": {"this_property": ["r²SCAN single point with electric field gradients (12 atoms, 1,764 k-points): 8 s on 16 vCPUs (AMD EPYC).", "r²SCAN single point with electric field gradients (12 atoms, 768 k-points): 12 s on 4 vCPUs (AMD EPYC).", "r²SCAN single point (12 atoms, 768 k-points): 19 s on 4 vCPUs (AMD EPYC).", "Together these used 4.2 vCPU-minutes."]}}